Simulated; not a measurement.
{"formula": "ReGa4", "space_group": "Im-3m", "property": "relaxed structure and formation energy", "method": {"name": "r²SCAN", "program": "our DFT code", "known_error": "On alloys and other crystals with few anions or none in our tests, it missed measured formation enthalpies by 0.05 eV per atom and volumes by 1.5% on average. Its competing phases and elements may have used any of our builds. Put on one zero, their energies agreed within 0.13 meV per atom in nine of ten, but about one magnetic run in fifty ended in another state."}, "notes": ["A learned potential took the relaxation's first steps, and DFT finished it. No distortion of lower symmetry was looked for, except any that an order of spins or orbitals brings, so the crystal may be unstable against one.", "The values with spin–orbit coupling rest on a further run, with no atom moved. All the others leave it out. In our tests on six compounds, our DFT code and VASP differed by 0.01 eV per atom on average in the coupling's effect on the formation energy.", "The hull is built from a list of measured and predicted phases of these elements, in the same method. Most of those were relaxed by a learned potential and then loosely by DFT, which in a few left the potential's cell as it was.", "In our tests the cohesive energies of 22 transition metals missed by 0.4 eV per atom on average, and a compound carries its elements' errors in proportion.", "The states at the Fermi level are averaged over about 0.1 eV.", "The formation energy is relative to hcp Re and α-Ga.", "Our list of phases has no other structure of this formula, so none was compared."], "structure": {"cell": {"a": 5.752}, "sites": [["Re", "2a", 0, 0, 0], ["Ga", "8c", 0.25, 0.25, 0.25]], "relaxed_in": "r²SCAN", "before_relaxation": {"source": "a calculated one, made by putting other elements into a structure from the Materials Project or the Crystallography Open Database and relaxing it with the learned potential PET-OMat", "space_group": "Im-3m", "cell": {"a": 5.815}, "sites": [["Re", "2a", 0, 0, 0], ["Ga", "8c", 0.25, 0.25, 0.25]]}}, "values": {"formation_energy_eV_per_atom": -0.145, "energy_above_hull_meV_per_atom": 0, "cohesive_energy_eV_per_atom": 3.92, "band_gap_eV": 0.0, "states_at_fermi_level_per_eV_per_atom": 0.36, "unenhanced_sommerfeld_coefficient_mJ_per_K2_per_mol_of_atoms": 0.85, "density_g_per_cm3": 8.12, "volume_Å3_per_atom": 19.03, "magnetic_order": "none", "formation_energy_with_spin_orbit_eV_per_atom": -0.13, "band_gap_with_spin_orbit_eV": 0.0, "states_at_fermi_level_with_spin_orbit_per_eV_per_atom": 0.37, "dimensions_of_bonding": 3, "is_polar": false, "nearest_neighbours_Å": {"Re–Ga": 2.49}, "neighbours": {"Re": "8 Ga at 2.49 Å [cube]", "Ga": "2 Re at 2.49 Å (180° apart) and 6 Ga at 2.88 Å"}, "lowest_mixture_of_other_formulas": [{"formula": "ReGa3", "space_group": "P4_2/mnm", "share_of_atoms": 0.8, "formation_energy_eV_per_atom": -0.096, "structure_is_from": "the Materials Project"}, {"formula": "Ga", "share_of_atoms": 0.2}], "energy_above_that_mixture_meV_per_atom": -68}, "notes_on_the_results": {"notes": ["The relaxed crystal is itself among the listed phases, one built by analogy with a form of MnGa₄.", "No lower state came from starting with parallel or opposed spins."]}, "run_times": {"relaxation_and_ground_state": ["Our DFT code, r²SCAN single point, 8 runs: from 2 s (5 atoms, 8×8×8 k-mesh, light settings) to 8 s (10 atoms, 256 k-points, spin-polarised, light settings) on 4 vCPUs (AMD EPYC), summing to 33 s.", "Our DFT code, r²SCAN relaxation (5 atoms, 8×8×8 k-mesh, 5 steps): 6 s on 4 vCPUs (AMD EPYC).", "Our DFT code, r²SCAN single point with band energies (5 atoms, 8×8×8 k-mesh, bands at 96 k-points): 4 s on 4 vCPUs (AMD EPYC).", "Our DFT code, r²SCAN single point with density of states (5 atoms, 6×6×6 k-mesh, 12×12×12 k-mesh for the density of states): 5 s on 4 vCPUs (AMD EPYC).", "Our DFT code, r²SCAN+SOC single point with density of states (5 atoms, 6×6×6 k-mesh, 12×12×12 k-mesh for the density of states): 8 s on 16 vCPUs (Intel Xeon).", "Together these used 5.3 vCPU-minutes."]}}